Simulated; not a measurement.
{"formula": "CaIn6Ga", "space_group": "P4/mmm", "property": "relaxed structure and formation energy", "method": {"name": "r²SCAN", "program": "dft", "known_error": "On alloys and other crystals with few anions or none in our tests, it missed measured formation enthalpies by 0.05 eV per atom and volumes by 1.5% on average. Its competing phases and elements may have used any of our builds. Put on one zero, their energies agreed within 0.13 meV per atom in nine of ten, but about one magnetic run in fifty ended in another state."}, "notes": ["A learned potential took the relaxation's first steps, and DFT finished it. No distortion of lower symmetry was looked for, except any that an order of spins or orbitals brings, so the crystal may be unstable against one.", "The hull is built from a list of measured and predicted phases of these elements, in the same method. Most of those were relaxed by a learned potential and then loosely by DFT, which in a few left the potential's cell as it was.", "The states at the Fermi level are averaged over about 0.1 eV.", "A label such as In1 counts that element's sites, in the structure's order.", "The formation energy is relative to fcc Ca, tetragonal In and α-Ga.", "Our list of phases has no other structure of this formula, so none was compared."], "structure": {"cell": {"a": 6.864, "c": 4.294}, "sites": [["Ca", "1a", 0, 0, 0], ["In", "2f", 0, 0.5, 0], ["In", "4k", 0.2659, 0.2659, 0.5], ["Ga", "1c", 0.5, 0.5, 0]], "relaxed_in": "r²SCAN", "before_relaxation": {"source": "a calculated one from the Alexandria database", "space_group": "P4/mmm", "cell": {"a": 6.944, "c": 4.318}, "sites": [["Ca", "1a", 0, 0, 0], ["In", "2f", 0, 0.5, 0], ["In", "4k", 0.2658, 0.2658, 0.5], ["Ga", "1c", 0.5, 0.5, 0]]}}, "values": {"formation_energy_eV_per_atom": -0.163, "energy_above_hull_meV_per_atom": 80, "cohesive_energy_eV_per_atom": 2.58, "band_gap_eV": 0.0, "states_at_fermi_level_per_eV_per_atom": 0.4, "unenhanced_sommerfeld_coefficient_mJ_per_K2_per_mol_of_atoms": 0.94, "density_g_per_cm3": 6.56, "volume_Å3_per_atom": 25.29, "magnetic_order": "none", "dimensions_of_bonding": 3, "is_polar": false, "nearest_neighbours_Å": {"In–Ga": 3.13, "In–In": 3.21, "Ca–In": 3.36}, "neighbours": {"Ca": "12 In (8 at 3.36 and 4 at 3.43 Å) [cuboctahedron]", "In1": "8 In at 3.24 Å, 2 Ca at 3.43 Å and 2 Ga at 3.43 Å [cuboctahedron]", "In2": "2 Ga at 3.13 Å, 8 In (2 at 3.21, 4 at 3.24 and 2 at 3.65 Å) and 2 Ca at 3.36 Å [cuboctahedron]", "Ga": "12 In (8 at 3.13 and 4 at 3.43 Å) [cuboctahedron]"}, "lowest_mixture_of_other_formulas": [{"formula": "In", "space_group": "Cmce", "share_of_atoms": 0.562, "formation_energy_eV_per_atom": -0.019, "lies_below_the_elements_reference": true, "structure_is_by_analogy": true}, {"formula": "CaIn2", "space_group": "P6_3/mmc", "share_of_atoms": 0.281, "formation_energy_eV_per_atom": -0.594, "structure_is_from": "the Materials Project"}, {"formula": "CaGa4", "space_group": "I4/mmm", "share_of_atoms": 0.156, "formation_energy_eV_per_atom": -0.422, "structure_is_from": "the Materials Project"}], "energy_above_that_mixture_meV_per_atom": 80}, "notes_on_the_results": {"notes": ["No moments survive from a start with parallel spins."]}, "run_times": {"relaxation_and_ground_state": ["The learned potential PET-MAD, first guess at the structure, which DFT may not use (8 atoms): 12 s on 4 vCPUs (AMD EPYC).", "r²SCAN single point, 3 runs (8 atoms): from 8 s (160 k-points, light settings) to 13 s (160 k-points, spin-polarised, light settings) on 4 vCPUs, summing to 33 s.", "r²SCAN relaxation (8 atoms, 180 k-points, 5 steps): 16 s on 4 vCPUs (Intel Xeon).", "r²SCAN relaxation (8 atoms, 400 k-points, 7 steps): 20 s on 16 vCPUs (AMD EPYC).", "r²SCAN single point with band energies (8 atoms, 216 k-points, bands at 128 k-points): 10 s on 16 vCPUs (AMD EPYC).", "Together these used 12 vCPU-minutes."]}}